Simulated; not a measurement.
{"formula": "La2Ru2I", "space_group": "P6_3/mmc", "property": "orbital make-up of the electronic states", "method": {"name": "r²SCAN+rVV10, with Löwdin's projections of the states", "program": "our DFT code", "known_error": "In our tests on 61 crystals, our DFT code and VASP agreed within 0.05 eV on a centre and 1 point on a share nine times in ten, but another choice of orbitals often changes a share by 10 to 60% of itself, and typically moves a centre by 0.1 eV, or by 0.3 for an early metal's d and 0.7 for a metal's p."}, "notes": ["Our DFT code projects the states on free atoms' orbitals, made orthogonal by Löwdin's method, and our own script averages over energy, so counts and shares are approximate.", "A shell's centre is the mean energy of the middle 80% of its filled states, over all its element's atoms, and its marks are the means around their 10% and 90% points. Its count includes its share of the bonds, so a formally empty shell has one too.", "Energies are from the Fermi level, and states are counted down to −12 eV, or −17 for La 5d and I 5p. A shell may have gaps between its marks, so its centre is a mean and needn't be a level. Weight in a distant band can pull a mark far out, and the centre too.", "Densities of states are of both spins, and are converged to about 5%, except beside narrow peaks and in dips. Those at the Fermi level are averaged over about 0.1 eV, so beside a steep edge they take in its tail.", "The rest of the states lies in shells that aren't named, such as most elements' outer s, or in no orbital, as between the atoms. Most metals' empty p shells aren't projected on, so their neighbours' counts and shares take in part of that weight.", "The d shell of La is wide enough to take in part of the neighbours' states, so its weight in the filled states and at the Fermi level can be too high.", "The f shell of La is empty in the free atom, so its count is mixed in from other states, and its weight in the filled states and at the Fermi level depends much on the projection.", "These states are calculated without spin–orbit coupling, which would split I 5p.", "The remaining notes are on the crystal's structure and ground state.", "The magnetic orders were compared without spin–orbit coupling, which is strong on Ru, and can change which is lowest.", "r²SCAN+rVV10 can give a metal moments that are too large, or that the real one lacks, and can choose the wrong order."], "caution": "The crystal's structure or ground state is in some doubt; see the notes after the results.", "structure": {"cell": {"a": 4.315, "c": 17.721}, "sites": [["La", "4e", 0, 0, 0.1063], ["Ru", "4f", "1/3", "2/3", 0.5059], ["I", "2c", "1/3", "2/3", 0.25]], "relaxed_in": "r²SCAN+rVV10", "starting_structure": "a calculated one from the Materials Project"}, "values": {"filled_shells": {"La 5d": {"electrons_per_atom": 2.0, "centre_eV": -2.34, "lower_mark_eV": -5.0, "upper_mark_eV": -0.5}, "La 4f": {"electrons_per_atom": 0.2, "centre_eV": -1.91, "lower_mark_eV": -4.1, "upper_mark_eV": -0.4}, "Ru 4d": {"electrons_per_atom": 7.2, "centre_eV": -2.42, "lower_mark_eV": -3.9, "upper_mark_eV": -0.6}, "I 5p": {"electrons_per_atom": 5.3, "centre_eV": -4.96, "lower_mark_eV": -5.7, "upper_mark_eV": -3.9}}, "states_at_the_fermi_level_per_eV_per_atom": 0.31, "mean_states_per_eV_per_atom_in_ranges_from_the_fermi_level": {"−1.5 to 0 eV": 0.83, "−0.3 to 0 eV": 0.49, "0 to 0.3 eV": 0.55, "0 to 1.5 eV": 0.89}, "shares_at_the_fermi_level_percent": {"Ru 4d": 54, "La 5d": 33, "La 4f": 4, "I 5p": 1, "the rest": 8}, "states_at_the_fermi_level_per_eV_per_atom_of_its_element": {"La 5d": 0.26, "La 4f": 0.03, "Ru 4d": 0.43, "I 5p": 0.012}}, "ground_state": {"method": "r²SCAN+rVV10", "program": "our DFT code", "energy_above_hull_meV_per_atom": 1, "magnetic_order": "ferromagnetic", "kind_of_order_is_decided_in_this_method": false}, "notes_on_the_results": {"notes": ["Within 1.5 eV of the Fermi level the density of states, per eV and atom and averaged over about 0.1 eV, is highest (1.92) at the upper end of that range. Within 1.5 eV of the Fermi level it is lowest (0.30) at −0.05 eV.", "The remaining notes are on the crystal's structure and ground state.", "The magnetic order is undecided, since the lowest states are too close to rank with confidence."]}, "run_times": {"this_property": ["Our DFT code, r²SCAN+rVV10 single point with density of states (10 atoms, 300 k-points, 1,296-point k-mesh for the density of states, spin-polarised): 84 s on 16 vCPUs (Intel Xeon)."]}}